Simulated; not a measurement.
{"formula": "V3FeRu4", "space_group": "R-3m", "property": "plasma frequency and Fermi velocity", "method": {"name": "r²SCAN", "program": "The DFT code and BoltzTraP2 26.3.1", "known_error": "In our tests on 28 metals, its plasma frequencies missed the measured ones by 13% in the median and were mostly too high, most of all in the magnets Fe and FeSn, at 1.7 and 2.6 times the measured."}, "notes": ["BoltzTraP2 interpolated the bands from 4336 irreducible k-points. The sums over the Fermi surface are at 300 K, without spin–orbit coupling. The plasma frequency is Drude's, unscreened. All electrons are taken to have one mean free path λ, which isn't calculated. Correlations that make electrons heavier are left out.", "These are the figures of the magnetic order that is given, and can change much with that order.", "The remaining notes are on the crystal's structure and ground state.", "r²SCAN can give a metal moments that are too large, or that the real one lacks, and can choose the wrong order."], "structure": {"cell": {"a": 4.22, "c": 20.703}, "sites": [["V", "3a", 0, 0, 0], ["V", "6c", 0, 0, 0.2457], ["Fe", "3b", 0, 0, 0.5], ["Ru", "6c", 0, 0, 0.122], ["Ru", "6c", 0, 0, 0.3722]], "relaxed_in": "r²SCAN", "starting_structure": "a calculated one from the Alexandria database"}, "values": {"plasma_frequency_eV": 3.27, "rms_fermi_velocity_1e5_m_per_s": 2.65, "resistivity_times_mean_free_path_1e-16_ohm_m2": 13.9, "lowest_plasma_frequency_eV": 3.11, "highest_plasma_frequency_eV": 3.34, "resistivity_times_mean_free_path_along_best_axis_1e-16_ohm_m2": 13.2, "resistivity_times_mean_free_path_along_worst_axis_1e-16_ohm_m2": 15.4, "spin_polarisation_of_current_percent": -76}, "ground_state": {"method": "r²SCAN", "program": "dft", "energy_above_hull_meV_per_atom": 0, "magnetic_order": "ferrimagnetic"}, "notes_on_the_results": {"notes": ["The plasma frequency is 3.34 eV in the ab plane and 3.11 along c, with a root mean square of 3.27.", "The resistivity times λ is 13.2 × 10⁻¹⁶ Ω m² in the ab plane and 15.4 along c, with a harmonic mean of 13.9.", "The mean plasma frequency is 1.12 eV for the majority spin and 3.07 eV for the minority spin, which add in squares. In these sums the two spins have 0.06 and 0.72 states per eV and atom, with root-mean-square velocities of 3.33 and 2.59 × 10⁵ m/s. With one relaxation time, the current's spin polarisation is 76%, in favour of the minority spin."]}, "run_times": {"this_property": ["r²SCAN single point with band energies, 17 runs (8 atoms, 1,600 k-points, spin-polarised): from 18 s (bands at 504 k-points) to 42 s (bands at 619 k-points) on 16 vCPUs (AMD EPYC), summing to 8.4 min.", "BoltzTraP2, band interpolation and Boltzmann transport, 4 runs (8 atoms, 13 bands): from 6 s (98 irreducible k-points) to 21 s (1,513 irreducible k-points) on 4 vCPUs (AMD EPYC), summing to 42 s.", "BoltzTraP2, band interpolation and Boltzmann transport (8 atoms, 13 bands, 4,336 irreducible k-points): 78 s on 32 vCPUs (AMD EPYC).", "Together these used 3.0 vCPU-hours."]}}